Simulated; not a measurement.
{"material": "amorphous Al₇₆Hf₁₅Si₉ oxide", "nominal_atomic_percent": {"Al": 29.01, "Hf": 5.73, "O": 61.83, "Si": 3.44}, "how_its_cells_were_made": "The learned potential PET-MAD-S 1.6 cooled 6 melts of about 99 atoms (starting temperature 3000 to 3500 K) at 67 to 78 K/ps, with its pressure corrected to DFT's, to 45% of their starting temperature, and then to 300 K in a few ps. VASP, in r²SCAN+rVV10 without spin, then relaxed each glass's atoms and volume at 0 K. Springs kept the hot anions from pairing. So fast a quench leaves more disorder than a real glass has, and the composition may really crystallise or unmix.", "cells": 6, "density": {"method": "The volume that VASP's r²SCAN+rVV10 gave after the learned potential's quench.", "known_error": "It was 4% from the measured density (root mean square) in 45 oxide glasses and dense films.", "g_per_cm3": 4.3}, "thermal_conductivity": {"method": "Calculated by the harmonic theory of Allen and Feldman, in r²SCAN+rVV10 without spin, by our plane-wave PAW DFT code. That relaxed each cell's atoms again at its volume, to 0.003 eV/Å, and found its force constants by perturbation theory, at 500 eV and Γ. They were interpolated to 4×4×4 wavevectors, with the long-ranged forces of the Born charges. A mode's diffusivity sums its couplings to the others by the heat flux, and we gave that sum's delta function a Gaussian's standard deviation of 1.4 to 1.5 meV, which is four spacings of the lower half of the modes. The modes have Bose–Einstein statistics, and the structure is frozen at every temperature. Anharmonicity, the long free paths of sound waves, any electrons' heat and a film's interfaces are left out.", "known_error": "It usually reads low, and it failed its check on films. For about 55 bulk oxide glasses at room temperature, it gave a median 0.8 of the measured value, and 0.65 to 1.1 for eight in ten. About a quarter of those were measured as diffusivities, which we multiplied by our own heat capacities. For 19 oxide and nitride films the median was 0.8 too, but that range was 0.5 to 1.6, and it predicted the changes between one laboratory's films no better than assuming none. In–Zn and In–Ga–Zn oxides read 0.45 to 0.75, and no oxide of Hf or Zr could be checked. Other temperatures are nearly unchecked, and the cold values can be much lower still, as Si₃N₄'s was at 100 K.", "numerical_tests": "In tests on three to fourteen oxide cells each, other k-points, a higher cutoff or HSE06 moved the value at 300 K by under 2%. Twice the atoms moved Al₂O₃'s by 2%, and SiO₂'s by −1 ± 8%. VASP's force constants, with our own sum, agreed within 3% in two cells.", "at_300_k_w_per_m_k": 1.14, "its_standard_error_over_the_cells": 0.02, "by_cell_at_300_k_w_per_m_k": {"1": 1.11, "2": 1.14, "3": 1.21, "4": 1.17, "5": 1.16, "6": 1.07}, "thermal_diffusivity_at_300_k_mm2_per_s": 0.47, "by_temperature_w_per_m_k": {"100 K": 0.428, "150 K": 0.679, "200 K": 0.879, "250 K": 1.03, "300 K": 1.14, "400 K": 1.29, "500 K": 1.37, "600 K": 1.42}}, "minimum_thermal_conductivity": {"method": "Cahill and Pohl's formula, for comparison, with the speeds of sound from Voigt's averages of VASP's r²SCAN+rVV10 elastic constants. For those a learned potential proposed how the ions follow a strain.", "known_error": "For about 75 oxides and nitrides, the value at 300 K was a median 1.0 times the measured one, and 0.7 to 1.6 for eight in ten. Such cells' Young's moduli average about a fifth under the measured ones, so the speeds are probably a tenth low.", "longitudinal_and_transverse_speeds_km_per_s": [6.67, 3.7], "at_300_k_w_per_m_k": 1.3, "at_high_temperature_w_per_m_k": 1.6}, "thermodynamics": {"method": "Our harmonic sums over the same r²SCAN+rVV10 modes of our DFT code, at constant volume.", "known_error": "They weren't checked against measurements. They leave out anharmonicity, expansion, the glass transition and the configurational entropy.", "heat_capacity_j_per_g_k": {"100 K": 0.175, "150 K": 0.298, "200 K": 0.407, "250 K": 0.496, "300 K": 0.566, "400 K": 0.662, "500 K": 0.721, "600 K": 0.759}, "vibrational_entropy_at_300_k_j_per_k_and_mole_of_atoms": 14.2, "zero_point_energy_mev_per_atom": 88.6}, "vibrations": {"method": "Our sums over the same harmonic r²SCAN+rVV10 modes and Allen–Feldman diffusivities of our DFT code, with the cells pooled. A participation ratio is 1 where all atoms share a mode's energy equally.", "known_error": "They weren't checked against measurements. In four cells of various glasses, VASP's wavenumbers agreed within about 5 cm⁻¹ (root mean square). So small a cell describes the lowest band poorly, and overstates a localised mode's participation ratio.", "columns": ["per cent of the modes", "their mean diffusivity in mm²/s", "per cent of the conductivity at 300 K", "their mean participation ratio at Γ", "per cent of the infrared intensity at Γ, by the Born charges of every cell"], "by_wavenumber_per_cm": {"0 to 100": [4.0, 0.784, 10.2, 0.15, 0.5], "100 to 200": [11.3, 0.535, 18.7, 0.34, 2.4], "200 to 300": [14.1, 0.521, 21.2, 0.47, 5.2], "300 to 400": [14.1, 0.496, 18.1, 0.46, 10.3], "400 to 500": [12.9, 0.456, 13.2, 0.46, 13.7], "500 to 600": [11.8, 0.379, 8.4, 0.4, 16.7], "600 to 700": [10.5, 0.316, 5.2, 0.36, 17.8], "700 to 800": [8.6, 0.27, 2.9, 0.28, 15.1], "800 to 900": [6.4, 0.257, 1.6, 0.2, 8.8], "900 to 1000": [4.0, 0.178, 0.5, 0.1, 4.8], "1000 to 1100": [1.3, 0.102, 0.1, 0.04, 2.6], "1100 to 1200": [0.7, 0.066, 0.0, 0.03, 2.0], "1200 to 1300": [0.1, 0.017, 0.0, 0.02, 0.1]}}, "dielectric_response": {"method": "Perturbation theory in r²SCAN+rVV10 by our DFT code, on a shifted 2×2×2 mesh, with the ions' part from the harmonic modes at Γ. One soft mode can dominate that part in a cell, so these are medians over every cell.", "known_error": "These weren't themselves checked against measurements. In 356 oxide cells both constants were a median 2% above those of a method in VASP, whose static constant erred by about 25% against measured oxides. That one was 1.6 to 1.8 times too high for five of nine films with much La or Zr, and only 0.4 to 0.6 of the four highest measured constants, those of Nb₂O₅, SrTa₂O₆, LaLuO₃ and a bismuth borate.", "electronic_dielectric_constant": 3.01, "static_dielectric_constant": 9.85, "mean_born_charges_e": {"Al": 2.84, "Hf": 4.54, "O": -1.92, "Si": 3.26}}, "run_times": ["r²SCAN+rVV10 relaxation, perturbation theory with a field and Allen–Feldman sums in our DFT code, 6 runs (97 to 102 atoms): 359 to 520 s each on 16 vCPUs (AMD EPYC)."]}